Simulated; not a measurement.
{"formula": "YAgSn3", "space_group": "Pbcm", "property": "Bader charges", "method": {"name": "r²SCAN, with Bader's analysis of the density", "program": "our DFT code", "known_error": "In our tests on over 100 crystals, our DFT code's and VASP's mean charges of an element differed by 0.01 e in the median, and by about 0.3 e at most, in perchlorates, where our DFT code's match a calculation with all the electrons."}, "notes": ["Sites are numbered by element in the order of the structure's list, and are given only where an element's atoms differ by 0.05 e or more.", "A Bader charge is not an oxidation state: in a salt it's usually smaller, and in an alloy it also counts how the atoms share the space.", "Our own script averages the atoms' charges, and gives any maximum of the density on a bond between two like atoms of a non-metal or metalloid to those atoms.", "Electrons between the atoms, as in an electride, count as an atom's unless the density has a maximum there.", "The values leave out spin–orbit coupling.", "The remaining notes are on the crystal's structure and ground state.", "r²SCAN puts grey tin, the reference for Sn, about 0.1 eV per atom too far below white tin, the metal (against the real difference in Mehl et al., arXiv:2010.07168). So a metal's formation energy can be about 0.1 eV too high for each Sn atom, as our fit to measured intermetallics also finds, with a wide scatter. That changes its energy above the hull only where elemental Sn is a competing phase."], "structure": {"cell": {"a": 12.9, "b": 6.195, "c": 6.14}, "sites": [["Y", "4d", 0.1913, 0.0085, 0.25], ["Ag", "4c", 0.39, 0.25, 0], ["Sn", "4c", 0.9994, 0.25, 0], ["Sn", "4d", 0.2453, 0.5125, 0.25], ["Sn", "4d", 0.4258, 0.8496, 0.25]], "relaxed_in": "r²SCAN", "starting_structure": "a calculated one from the Alexandria database"}, "values": {"mean_charges_e": {"Y": 1.54, "Ag": -0.39, "Sn": -0.38}, "charges_of_unlike_sites_e": {"Sn1": -0.55, "Sn2": -0.65, "Sn3": 0.06}, "mean_basin_volumes_Å3": {"Y": 16.8, "Ag": 20.8, "Sn": 28.4}}, "ground_state": {"method": "r²SCAN", "program": "our DFT code", "energy_above_hull_meV_per_atom": 82, "magnetic_order": "none"}, "run_times": {"this_property": ["Our DFT code, r²SCAN single point with Bader charges (20 atoms, 180 k-points): 40 s on 16 vCPUs (Intel Xeon)."]}}